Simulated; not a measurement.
{"formula": "As2Se3", "space_group": "C2/m", "property": "Seebeck coefficient against doping and temperature", "of": {"carriers": "holes"}, "method": {"name": "Boltzmann equation at a constant relaxation time, on r²SCAN's bands with spin–orbit coupling and without rVV10", "program": "The DFT code and BoltzTraP2 26.3.1", "known_error": "In our tests on 18 doped crystals with gaps under 1 eV in r²SCAN, it missed 76 measured coefficients by 24 μV/K in the median, and nine in ten by under 100. Our checks add no k-points between the lines that a note describes, so a value can occasionally be off by several times what they show, above all where many bands cross near an edge, as in a supercell."}, "notes": ["Each mass is that of one parabolic band with as many holes and the same conductivity or Seebeck coefficient. Those are of the holes alone, and count the undoped crystal's own among them.", "The values without an axis are for grains of all orientations side by side. In so low a symmetry the axes are the conductivity's principal ones, which are found anew at each doping and temperature.", "While one sign of carrier conducts, the coefficient depends on how the relaxation time changes with energy, and not on its length. The second set of values has scattering in proportion to the density of states, which in doped crystals missed measurements by more, nearly always falling short, and sometimes had the wrong sign.", "The highest power factor is sought among the dopings of 10¹⁷ to 10²¹ per cm³ that give the coefficient the carriers' own sign, and leave the Fermi level within 0.5 eV of the gap.", "Doping only moves the Fermi level in the static crystal's bands, which is crude at 10²¹ per cm³. Phonon drag and polarons are left out, and whether the crystal can be so doped or so heated isn't calculated.", "The remaining notes are on the crystal's structure and ground state.", "The measured crystal that matches it was made under high pressure, and may be only metastable at normal pressure.", "A real form can lie above another if it is made at high pressure or temperature. DFT can also misrank two forms, as r²SCAN puts rutile above anatase, and hcp Co above bcc."], "caution": "Some of these results are doubtful; see the notes after them.", "structure": {"cell": {"a": 13.679, "b": 3.734, "c": 9.503, "beta": 94.74}, "sites": [["As", "4i", 0.1154, 0, 0.4328], ["As", "4i", 0.2955, 0, 0.8623], ["Se", "4i", 0.1309, 0, 0.9661], ["Se", "4i", 0.2728, 0, 0.3346], ["Se", "4i", 0.4665, 0, 0.7111]], "relaxed_in": "r²SCAN+rVV10", "starting_structure": "a measured one from the Crystallography Open Database"}, "values": {"net_doping_per_cm3": [1e+18, 1e+19, 1e+20, 1e+21], "seebeck_coefficient_microvolt_per_K": {"300 K": [615, 418, 228, 67], "600 K": [652, 496, 300, 112], "900 K": [-146, 395, 337, 145]}, "seebeck_coefficient_with_scattering_by_density_of_states_microvolt_per_K": {"300 K": [536, 340, 160, 49], "600 K": [409, 447, 257, 95], "900 K": [-398, 19, 298, 124]}, "seebeck_coefficient_by_axis_microvolt_per_K": {"best conducting": {"300 K": [614, 417, 229, 70], "600 K": [646, 499, 302, 115], "900 K": [-200, 370, 338, 147]}, "second": {"300 K": [616, 418, 225, 56], "600 K": [647, 487, 290, 99], "900 K": [-86, 406, 324, 132]}, "third": {"300 K": [620, 423, 235, 81], "600 K": [695, 512, 316, 130], "900 K": [null, 479, 358, 167]}}, "conductivity_over_relaxation_time_1e18_per_ohm_m_s": {"300 K": [0.046, 0.46, 4.4, 31], "600 K": [0.035, 0.34, 3.3, 27], "900 K": [0.22, 0.32, 2.7, 23]}, "conductivity_over_relaxation_time_by_axis_1e18_per_ohm_m_s": {"best conducting": {"300 K": [0.075, 0.74, 7.0, 52], "600 K": [0.058, 0.55, 5.4, 44], "900 K": [0.41, 0.55, 4.5, 39]}, "second": {"300 K": [0.048, 0.48, 4.6, 30], "600 K": [0.035, 0.34, 3.3, 25], "900 K": [0.18, 0.3, 2.5, 21]}, "third": {"300 K": [0.016, 0.16, 1.5, 12], "600 K": [0.013, 0.13, 1.3, 11], "900 K": [0.056, 0.12, 1.1, 10]}}, "undoped_seebeck_coefficient_microvolt_per_K": {"600 K": -342, "900 K": -242}, "undoped_seebeck_coefficient_with_scattering_by_density_of_states_microvolt_per_K": {"600 K": -613, "900 K": -409}, "undoped_seebeck_coefficient_by_axis_microvolt_per_K": {"best conducting": {"600 K": -402, "900 K": -287}, "second": {"600 K": -299, "900 K": -186}, "third": {"600 K": null, "900 K": null}}, "undoped_conductivity_over_relaxation_time_1e18_per_ohm_m_s": {"600 K": 0.013, "900 K": 0.24}, "undoped_conductivity_over_relaxation_time_by_axis_1e18_per_ohm_m_s": {"best conducting": {"600 K": 0.024, "900 K": 0.46}, "second": {"600 K": 0.012, "900 K": 0.2}, "third": {"600 K": null, "900 K": 0.057}}, "undoped_carriers_of_each_sign_per_cm3": {"600 K": 9.3e+16, "900 K": 2.1e+18}, "fermi_level_below_the_valence_band_top_eV": {"300 K": [-0.12, -0.06, 0.01, 0.11], "600 K": [-0.3, -0.18, -0.06, 0.1], "900 K": [-0.43, -0.32, -0.14, 0.07]}, "conductivity_mass_in_electron_masses": {"300 K": [0.61, 0.61, 0.64, 0.9], "600 K": [0.83, 0.83, 0.85, 1.1], "900 K": [1.0, 1.0, 1.0, 1.2]}, "seebeck_mass_in_electron_masses": {"300 K": [2.6, 2.6, 2.6, 2.3], "600 K": [2.4, 2.4, 2.4, 2.1], "900 K": [2.2, 2.2, 2.1, 1.9]}, "highest_power_factor_over_relaxation_time_1e10_W_per_m_K2_s": {"300 K": 26, "600 K": 42, "900 K": 52}, "doping_at_that_power_factor_per_cm3": {"300 K": 2e+20, "600 K": 4e+20, "900 K": 6e+20}, "seebeck_coefficient_at_that_power_factor_microvolt_per_K": {"300 K": 162, "600 K": 182, "900 K": 186}, "gap_of_these_bands_eV": 0.75}, "ground_state": {"method": "r²SCAN+rVV10", "program": "dft", "energy_above_hull_meV_per_atom": 14, "magnetic_order": "none"}, "notes_on_the_results": {"notes": ["The undoped crystal's own electrons and holes change the coefficient by 10 μV/K or more up to 10¹⁸ per cm³ at 600 K and up to 10¹⁹ at 900 K, and the second set's often at heavier doping and lower temperature too. Those values, of which some even have their sign reversed, hang on the gap, and on giving electrons and holes the same relaxation time. r²SCAN usually makes a gap too narrow. HSE06 gives these bands a gap of 1.03 eV.", "The bands have a gap of 0.75 eV, against a gap of 0.77 eV without spin–orbit coupling.", "Within 0.3 eV of their top, the valence bands have maxima at a point near k = (0.99, 0.18, 0) (2 valleys), at a point near k = (0, 0.13, 0) (2 valleys), at a point near k = (0.09, 0, 0.27) (2 valleys, 0.01 eV lower), at a point near k = (0, 0.24, 0.5) (2 valleys, 0.06 eV lower) and further off at other points. Here k is in the reciprocal axes of the conventional cell. Valleys with a barrier of under 15 meV between them count as one. Where two bands cross, the interpolation can make the crossing look like a valley.", "The sums count the calculated bands' states within 1.2 eV of the band edges, with BoltzTraP2's limit on the Fermi function's argument (fd._FD_XMAX) set to 60. For the second set, our script finds the mean squared velocity at each energy in bins of 0.005 meV, on up to eight randomly shifted k-meshes.", "BoltzTraP2 interpolated the bands from 3,201 k-points that symmetry leaves distinct, and misses further points near the edges by about 1 meV. The crystal's lattice planes lie up to 9.5 Å apart, so each k-point near a band edge was put on a line of 16 across the zone, at right angles to those planes. As a check, the sums were repeated with lines of half as many, and with a Fourier series that is smoother from one line to the next, each time with other random shifts. That changes the given tables of Seebeck coefficients and conductivities by 5% or less, with a coefficient's size taken as at least 86 μV/K and at most 500. Any that it changes by over 5%, or doesn't give, is null, as is an axis's coefficient wherever its conductivity is. So is any mass or power factor that rests on one, or itself changes by over 10%, or whose best doping isn't settled.", "The undoped values hang on the gap, and the coefficient above all on the assumption that electrons and holes have the same relaxation time. At 600 K they hold only for a perfect crystal, since a real one's defects can outnumber so few carriers. At 300 K so few carriers cross the gap that they aren't given.", "The remaining notes are on the crystal's structure and ground state.", "The crystal lies 14 meV per atom above another structure of this formula, a measured one (COD 9011471) in space group P2_1/c, whose strongest bonds, judged by their lengths, form layers.", "At its size, the gap in r²SCAN+rVV10 is typically 20 to 40% too narrow, by our tests, and can be under half the real one."]}, "run_times": {"this_property": ["r²SCAN single point, 2 runs (10 atoms): 6 s (40 k-points) and 14 s (160 k-points) on 4 vCPUs (AMD EPYC).", "r²SCAN single point with band energies, 2 runs (10 atoms, 108 k-points): 7 s (bands at 67 k-points) and 11 s (bands at 157 k-points) on 16 vCPUs (AMD EPYC).", "r²SCAN single point with band energies, 4 runs (10 atoms, 108 k-points): from 9 s (bands at 10 k-points) to 18 s (bands at 55 k-points) on 4 vCPUs (AMD EPYC), summing to 53 s.", "r²SCAN+SOC single point with band energies (10 atoms, 96 k-points, bands at 50 k-points): 3 s on one H100 GPU.", "r²SCAN+SOC single point with band energies, 15 runs (10 atoms, 96 k-points): from 31 s (bands at 132 k-points) to 3.8 min (bands at 232 k-points) on 16 vCPUs, summing to 30 min.", "BoltzTraP2, band interpolation and Boltzmann transport, 2 runs (10 atoms, 10 bands): 1.9 min (2,080 irreducible k-points) and 4.3 min (3,201 irreducible k-points) on 16 vCPUs (AMD EPYC).", "BoltzTraP2, band interpolation and Boltzmann transport (10 atoms, 10 bands, 3,201 irreducible k-points): 2.6 min on 4 vCPUs (AMD EPYC).", "BoltzTraP2, band interpolation and search for valleys (10 atoms, 10 bands, 660 irreducible k-points): 18 s on 4 vCPUs (Intel Xeon).", "Together these used 9.9 vCPU-hours and 3 s of an H100."]}}